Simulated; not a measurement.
{"formula": "Na2Ga2GeSe6", "space_group": "Fdd2", "property": "electronic permittivity and Born charges", "method": {"name": "HSE06 perturbation theory, with the ions held, on the structure from r²SCAN+rVV10", "program": "dft", "known_error": "In our tests of HSE06 on 19 crystals without moments, the electronic permittivity was typically 2% from the measured one, and at worst 35% too low."}, "notes": ["The indices and the reflectance, at normal incidence, hold well below the gap and above the vibrations, and the polarisability is by Clausius and Mossotti's relation. A single permittivity is a mean over directions, and the single index and the reflectance follow from the mean electronic permittivity. The principal indices are listed lowest first, and the birefringence is their spread.", "Tensors have x along a and y in the plane of a and b, and a Born tensor is that of the atom at its site's listed position, with a row for each direction of the field. An element's sites are numbered in the structure's order.", "The structure's stability wasn't tested in HSE06.", "The remaining notes are on the crystal's structure and ground state.", "The gap in r²SCAN+rVV10 is typically 20 to 30% too narrow, by our tests."], "caution": "Some of these results are doubtful; see the notes after them.", "structure": {"cell": {"a": 13.199, "b": 23.62, "c": 7.531}, "sites": [["Na", "16b", 0.084, 0.2042, 0], ["Ga", "16b", 0.1112, 0.1164, 0.538], ["Ge", "8a", 0, 0, 0.2481], ["Se", "16b", 0.0459, 0.4223, 0.5705], ["Se", "16b", 0.0621, 0.3594, 0.0773], ["Se", "16b", 0.1078, 0.2716, 0.6759]], "relaxed_in": "r²SCAN+rVV10", "starting_structure": "a calculated one from the Materials Cloud three-dimensional crystals database, as copied in the data set Massive Atomic Diversity"}, "values": {"electronic_permittivity": 5.05, "refractive_index": 2.25, "principal_refractive_indices": [2.17, 2.274, 2.294], "birefringence": 0.124, "reflectance_below_the_gap": 0.147, "electronic_polarisability_Å3_per_formula_unit": 40.2, "electronic_permittivity_tensor": [[5.17, 0, 0], [0, 5.26, 0], [0, 0, 4.71]], "born_charges_e": [{"site": "Na", "mean": 1.27, "tensor": [[1.17, -0.1, -0.26], [0.05, 1.26, -0.04], [-0.02, -0.13, 1.38]]}, {"site": "Ga", "mean": 2.44, "tensor": [[2.72, 0.43, 0.45], [0.26, 2.68, -0.18], [0.54, 0.32, 1.93]]}, {"site": "Ge", "mean": 2.53, "tensor": [[2.62, -0.53, 0], [0.84, 2.98, 0], [0, 0, 2.01]]}, {"site": "Se1", "mean": -1.6, "tensor": [[-1.37, 0.56, -0.1], [0.41, -2.01, 0.01], [0.11, -0.18, -1.42]]}, {"site": "Se2", "mean": -1.76, "tensor": [[-2.21, 0.05, 0.73], [0.06, -1.38, -0.12], [0.61, -0.02, -1.68]]}, {"site": "Se3", "mean": -1.62, "tensor": [[-1.61, 0.29, 0.43], [0.44, -2.04, -0.38], [0.37, -0.45, -1.22]]}]}, "ground_state": {"method": "r²SCAN+rVV10", "program": "dft", "energy_above_hull_meV_per_atom": 0, "magnetic_order": "none"}, "notes_on_the_results": {"notes": ["Those differ slightly, which adds to the error of any difference between the runs, and can by itself fail a check.", "The field's k-mesh was a little too coarse. So HSE06's response is corrected by two thirds of the change that r²SCAN shows from that mesh to a converged one, since HSE06's electronic permittivity changed by about that share in our tests. Uncorrected, the mean electronic permittivity is 4.95."]}, "run_times": {"this_property": ["HSE06 single point (22 atoms, 12 k-points): 27 s on 16 vCPUs (Intel Xeon).", "HSE06 DFPT permittivity and Born charges with their ground state (22 atoms, 12 k-points): 18 min on 32 vCPUs (AMD EPYC).", "r²SCAN DFPT permittivity and Born charges with their ground state (22 atoms, 12 k-points): 2.0 min on 16 vCPUs (AMD EPYC).", "r²SCAN DFPT permittivity and Born charges with their ground state (22 atoms, 24 k-points, further k-points of its own for the field's response): 82 s on 16 vCPUs (Intel Xeon).", "Together these used 10 vCPU-hours."]}}